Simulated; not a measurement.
{"formula": "Ag2GaAlO4", "space_group": "P-3m1", "property": "surface energy and band edges", "of": {"face": "(1 0 -1 1)", "termination": "half a plane of Ga, with O at 0.60 Å beneath it as cut"}, "method": {"name": "r²SCAN on a slab, with HSE06 for the band edges that are marked so", "program": "dft", "known_error": "In our tests on ten faces, ionisation energies were on average 0.4 eV off in HSE06 and 0.8 in r²SCAN, and up to 1.1 and 1.7 too low (MgO), and seven faces' affinities 0.3 and 0.4 eV off on average, and up to 0.9 and 1.2; the surface energy is untested."}, "notes": ["The band edges are the crystal's own, and leave out the face's states in the gap.", "The cut leaves half of one plane on each side, and a face that ends in a whole plane can have very different values.", "The cut breaks 10.8 Ag–Ag (2.93 Å), 8.1 Ga–O (1.98 Å) and 5.4 Al–O (1.94 Å) bonds per nm², for the two new faces together.", "The Ag–Ag pairs were taken for bonds by their distances alone. Here those atoms are at most weakly bonded to each other, so those pairs are better read as contacts.", "The slab is bare and stoichiometric. A learned potential (PET-OMat) chose its cut and starting positions, from which r²SCAN relaxed it, with its middle held. A reconstruction may have been missed.", "The remaining notes are on the crystal's structure and ground state.", "r²SCAN puts Cu's and Ag's filled d levels too high, so such a compound's gap is typically 0.8 to 1.5 eV too narrow, and can close."], "caution": "Some of these results are doubtful; see the notes after them.", "structure": {"cell": {"a": 2.931, "c": 12.349}, "sites": [["Ag", "2d", "1/3", "2/3", 0.253], ["Ga", "1a", 0, 0, 0], ["Al", "1b", 0, 0, 0.5], ["O", "2d", "1/3", "2/3", 0.0827], ["O", "2d", "1/3", "2/3", 0.4238]], "relaxed_in": "r²SCAN", "starting_structure": "a calculated one from the Open Quantum Materials Database", "slab": {"atoms": 128, "thickness_A": 19.9, "surface_cell": {"a": 5.86, "b": 12.69, "gamma": 83.4}}}, "values": {"surface_energy_J_per_m2": 1.36, "ionisation_energy_eV": 5.07, "electron_affinity_eV": 3.58, "ionisation_energy_hse06_eV": 5.56, "electron_affinity_hse06_eV": 3.14, "gap_at_face_eV": 1.06, "filled_surface_states_above_valence_top_eV": 0.21, "empty_surface_states_below_conduction_bottom_eV": 0.23, "tensile_surface_stress_averaged_over_directions_N_per_m": 0.4, "outer_atoms_move_out_from_slab_middle_A": {"Ga": -0.35}}, "ground_state": {"method": "r²SCAN", "program": "dft", "energy_above_hull_meV_per_atom": 8, "magnetic_order": "none"}, "notes_on_the_results": {"notes": ["Another cut of this face, which the learned potential puts about as low or lower, wasn't calculated to the end or failed a check."]}, "run_times": {"this_property": ["The learned potential PET-OMat, first guess at the structure, which DFT may not use (8 atoms): 17 s on 4 vCPUs (Intel Xeon).", "The learned potential PET-OMat, screening and relaxations of candidate slabs, 4 runs (at most 128 atoms): from 75 s (1 face) to 9.5 min (14 faces) on 16 vCPUs, summing to 14 min.", "r²SCAN relaxation in a fixed cell (40 atoms, 12 k-points, cell with vacuum, 4 steps): 4 s on one H100 GPU.", "r²SCAN relaxation in a fixed cell, 5 runs (cell with vacuum): from 25 s (56 atoms, 8 k-points, 5 steps) to 66 s (128 atoms, 6 k-points, 5 steps) on 16 vCPUs (AMD EPYC), summing to 3.4 min.", "r²SCAN single point, 8 runs: from 7 s (8 atoms, 140 k-points) to 48 s (40 atoms, 14 k-points, cell with vacuum) on 4 vCPUs, summing to 2.4 min.", "r²SCAN single point, 12 runs: from 16 s (80 atoms, 3 k-points, cell with vacuum) to 4.3 min (64 atoms, 95 k-points, cell with vacuum) on 16 vCPUs, summing to 14 min.", "r²SCAN single point with band energies, 3 runs (cell with vacuum): from 46 s (56 atoms, 14 k-points, bands at 27 k-points) to 2.9 min (128 atoms, 8 k-points, bands at 22 k-points) on 16 vCPUs (AMD EPYC), summing to 5.0 min.", "r²SCAN single point with band energies, 2 runs (8 atoms, bands at 1 k-point): 6 s (225 k-points) and 6 s (98 k-points) on 4 vCPUs (AMD EPYC).", "HSE06 single point with band energies (8 atoms, 225 k-points, bands at 3 k-points): 26 s on 16 vCPUs (Intel Xeon).", "HSE06 single point, 2 runs (cell with vacuum): 3.7 min (40 atoms, 5 k-points) and 4.5 min (56 atoms, 3 k-points) on 16 vCPUs (AMD EPYC).", "HSE06 single point (80 atoms, 3 k-points, cell with vacuum): 18 min on 32 vCPUs (AMD EPYC).", "Together these used 22 vCPU-hours and 4 s of an H100.", "These runs were for 5 cuts of its faces together."]}}